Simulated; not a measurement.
{"layers_of": "CH3CH(CH2)CH3", "formula": "C4H9", "series": "Only the coverage changes.", "abbreviations": {"CH3CH(CH2)CH3": "isobutyl, C4H9"}, "face": "IrAl(110)", "about": "Part of a network of reactions for the thermal atomic layer deposition of IrAl on itself. The slab was cut from the crystal at rev-vdW-DF2's lattice (a = 3.006 Å), and is 6.5 Å thick, with its lowest 50% of atoms held and Al and Ir outermost. In rev-vdW-DF2 it had the lowest surface energy, by only 1 to 3%, of 8 endings of 5 low-index faces that aren't polar, each in its smallest cell, at chemical potentials midway between those of the film's equilibria with its two neighbouring solids. In rev-vdW-DF2's tests of this slab with Cl, CO and an adatom, a finer k-mesh than the energies' moved an energy of adsorption by up to 0.04 eV (2.2%), a wider cell (where the site was the same) by 0.02 eV (1.0%), and more held layers by 0.08 eV (4.1%), where the percentages are of those energies' mean size.", "method": "Plane-wave PAW DFT in our DFT code. rev-vdW-DF2 made the structures and vibrations, from starts that learned potentials proposed, and r²SCAN+rVV10, optB88-vdW and RPBE are single points on those structures. optB88-vdW is close kin to rev-vdW-DF2, so their agreement shows little. RPBE has no dispersion, so it binds large fragments too weakly, to the slab and to each other. A star marks what is adsorbed. Energies are electronic, with no zero-point energy unless they say so. PET-MAD ran with D3 dispersion. The slab is Al32Ir32, with its lowest 32 atoms held, in a cell of 1.02 nm² by 27.5 Å, with a dipole correction. Its k-mesh is 2×2 shifted for structures and 3×3 for energies, which are extrapolated from a Gaussian smearing of 0.2 eV. Each energy had a search for lower electronic states. rev-vdW-DF2's also tested for a magnet, and the other methods have spin only where it found one. Each layer is the lowest that was found with every copy whole and touching the slab, and with no atom of the slab over about 1.8 Å from its site. It has to repeat with the cell, so an order that doesn't fit is missed. Copies may not come within bonding distance, of about 1.25 single bonds, except by metal, Si or B atoms, or as bare P. Nothing here tests a layer against breaking up, or against a compound of the film.", "known_errors": ["Against 9 binding energies of H, O and small molecules on Ru, Rh and Ir, derived from measurements, the mean absolute error was 0.33 eV (29% of the mean size) in rev-vdW-DF2, 0.49 (43%) in r²SCAN+rVV10, 0.33 (29%) in optB88-vdW and 0.29 (25%) in RPBE. In rev-vdW-DF2, all of them were too strong. RPBE's error is mostly that of NH₃ and two alkanes, which it binds too weakly or not at all. In rev-vdW-DF2, 7 differences between them of over 0.2 eV (0.61 on average) were 25% off, and 100% had the right sign. So rev-vdW-DF2 missed our pass mark (0.2 eV and 25%, with differences under 50% off and 85% right in sign). Trends between faces are barely tested. No measured case had a halogen, a precursor or a large ligand, or was on Mo or a compound.", "Against the 7 densest layers seen in vacuum on Ru and Rh, the mean absolute error was 0.10 of a layer (17% of the mean size) in rev-vdW-DF2, 0.14 (23%) in r²SCAN+rVV10, 0.10 (17%) in optB88-vdW and 0.08 (14%) in RPBE. Ours end where one more molecule binds by under 30 kT, partly at assumed temperatures, and Cl's and Br's were 56% and 31% too dense in rev-vdW-DF2, though slow sticking may limit the measured ones. Against 2 measured falls of binding with coverage on Ru, the mean absolute error was 0.18 eV (41% of the mean size) in rev-vdW-DF2, 0.15 (34%) in r²SCAN+rVV10, 0.18 (40%) in optB88-vdW and 0.07 (16%) in RPBE. So rev-vdW-DF2 met our pass mark (20% in the layers, and 0.2 eV and 50% in the falls). No measured case was of a large ligand, or on Mo or a compound.", "For 42 random fragments and faces, a search twice as long from another seed differed by 0.010 eV a copy on average over 216 counts (4% of their mean change with coverage), and 0.24 at worst, where no atom of the slab had moved by over 0.8 Å. Where one had, it was 0.037 eV a copy on average over 69 counts (11% of their mean change with coverage), and 0.23 at worst.", "In 54 random cases with no spin in the narrower cells, VASP's r²SCAN+rVV10 gave the changes in a copy's mean energy with coverage within 0.011 eV of this program's on average (2.4% of their mean size), and 0.05 eV at worst."], "search": "At each count the learned potential PET-MAD began 48 to 96 relaxations, of ordered and random arrangements and of changes to the lowest. Another learned potential also ranked the lowest, with short anneals. DFT relaxed up to 5 of each count, and a lower one may exist.", "reaction": "4 CH4(g) → CH3CH(CH2)CH3* + 3.5 H2(g)", "how_to_read": "A further copy's energy is the mean for those added since the row before. Structures have z from the clean slab's highest atom, and leave out H. Distances between copies leave out H.", "clean_face_in_rev-vdW-DF2": {"sides_Å": [[10.41, 0.0], [-3.47, 9.82]], "repeats_of_its_smallest_cell": 8, "work_function_eV": 5.22, "highest_atoms_Å": "Al 6.94 6.14 -2.25; Al 1.74 6.14 -2.25; Al 5.21 3.68 -2.25; Al 8.68 1.23 -2.25; Al 0.00 3.68 -2.25; Al 3.47 1.23 -2.25; Al 3.47 8.59 -2.25; Al -1.74 8.59 -2.25; Ir 4.34 6.14 -2.33; Ir -0.87 6.14 -2.33; Ir 2.60 3.68 -2.33; Ir 6.08 1.23 -2.33; Ir 7.81 3.68 -2.33; Ir 0.87 1.23 -2.33; Ir 0.87 8.59 -2.33; Ir 6.08 8.59 -2.33; Al 5.21 7.36 0.00; Al 0.00 7.36 0.00; Al 3.47 4.91 0.00; Al 6.94 2.45 0.00; Al -1.73 4.91 0.00; Al 1.74 2.45 0.00; Al 5.21 0.00 0.00; Al 0.00 0.00 0.00; Ir 6.08 4.91 -0.25; Ir 0.87 4.91 -0.25; Ir 4.34 2.45 -0.24; Ir 7.81 0.00 -0.24; Ir -0.87 2.45 -0.24; Ir 2.60 0.00 -0.24; Ir 2.60 7.36 -0.25; Ir -2.60 7.36 -0.25"}, "layers": [{"copies": 1, "per_nm²": 1.0, "each_further_copy_eV": {"rev-vdW-DF2": 2.08, "r²SCAN+rVV10": 2.3, "optB88-vdW": 2.08, "RPBE": 3.37, "range": "1.29 eV, 52% of their mean size (0.22 eV without RPBE)", "signs": "agree"}, "in_rev-vdW-DF2": {"copies_by_their_bonds": {"C to 1 Ir": 1}, "bonds_to_the_slab_Å": {"C–Ir": "2.19"}, "mean_bader_charge_e": -0.17, "work_function_eV": 4.78, "largest_move_of_a_slab_atom_Å": 0.16, "structure_Å": "C 2.65 7.43 2.10; C 1.39 7.08 2.91; C 1.10 5.59 2.98; C 1.54 7.64 4.34"}}, {"copies": 2, "per_nm²": 2.0, "each_further_copy_eV": {"rev-vdW-DF2": 1.92, "r²SCAN+rVV10": 2.09, "optB88-vdW": 1.9, "RPBE": 3.37, "range": "1.47 eV, 63% of their mean size (0.19 eV without RPBE)", "signs": "agree"}, "mean_of_all_copies_eV": {"rev-vdW-DF2": 2.0, "r²SCAN+rVV10": 2.19, "optB88-vdW": 1.99, "RPBE": 3.37}, "in_rev-vdW-DF2": {"copies_by_their_bonds": {"C to 1 Ir": 2}, "bonds_to_the_slab_Å": {"C–Ir": "2.19"}, "to_the_nearest_other_copy_Å": "3.72", "mean_bader_charge_e": -0.19, "work_function_eV": 4.46, "largest_move_of_a_slab_atom_Å": 0.15, "structure_Å": "C -0.90 9.92 2.09; C -2.16 9.54 2.89; C -2.42 8.04 2.95; C -2.04 10.09 4.32; C 6.19 4.91 2.09; C 6.25 3.60 2.89; C 4.92 2.86 2.95; C 6.74 3.89 4.32"}}, {"copies": 3, "per_nm²": 2.9, "each_further_copy_eV": {"rev-vdW-DF2": 1.99, "r²SCAN+rVV10": 2.23, "optB88-vdW": 1.89, "RPBE": 3.57, "range": "1.68 eV, 69% of their mean size (0.34 eV without RPBE)", "signs": "agree"}, "mean_of_all_copies_eV": {"rev-vdW-DF2": 2.0, "r²SCAN+rVV10": 2.21, "optB88-vdW": 1.95, "RPBE": 3.44}, "in_rev-vdW-DF2": {"copies_by_their_bonds": {"C to 1 Ir": 3}, "bonds_to_the_slab_Å": {"C–Ir": "2.19"}, "to_the_nearest_other_copy_Å": "3.69 to 3.91", "mean_bader_charge_e": -0.19, "work_function_eV": 4.36, "largest_move_of_a_slab_atom_Å": 0.17, "structure_Å": "C -0.69 9.80 2.10; C -1.92 9.53 2.99; C -2.30 8.06 3.06; C -1.63 10.04 4.41; C 4.39 9.87 2.09; C 3.13 9.58 2.91; C 2.78 8.10 2.97; C 3.31 10.11 4.34; C 0.88 5.06 2.10; C 0.87 3.80 2.98; C -0.45 3.06 2.99; C 1.22 4.23 4.42"}}, {"copies": 4, "per_nm²": 3.9, "each_further_copy_eV": {"rev-vdW-DF2": 1.9, "r²SCAN+rVV10": 2.13, "optB88-vdW": 1.79, "RPBE": 3.62, "range": "1.83 eV, 78% of their mean size (0.34 eV without RPBE)", "signs": "agree"}, "mean_of_all_copies_eV": {"rev-vdW-DF2": 1.97, "r²SCAN+rVV10": 2.19, "optB88-vdW": 1.91, "RPBE": 3.48}, "in_rev-vdW-DF2": {"copies_by_their_bonds": {"C to 1 Ir": 4}, "bonds_to_the_slab_Å": {"C–Ir": "2.19"}, "to_the_nearest_other_copy_Å": "3.84", "mean_bader_charge_e": -0.2, "work_function_eV": 4.24, "largest_move_of_a_slab_atom_Å": 0.16, "structure_Å": "C 7.67 7.53 2.09; C 7.90 6.29 2.97; C 6.69 5.37 3.04; C 8.28 6.73 4.39; C 2.45 7.53 2.09; C 2.69 6.29 2.97; C 1.49 5.37 3.04; C 3.07 6.75 4.39; C 9.39 2.62 2.09; C 9.63 1.38 2.97; C 8.43 0.46 3.04; C 10.01 1.84 4.39; C 4.19 2.62 2.09; C 4.43 1.38 2.97; C 3.22 0.46 3.04; C 4.80 1.84 4.39"}}, {"copies": 5, "per_nm²": 4.9, "each_further_copy_eV": {"rev-vdW-DF2": 3.48, "r²SCAN+rVV10": 3.56, "optB88-vdW": 3.41, "RPBE": 6.08, "range": "2.67 eV, 65% of their mean size (0.15 eV without RPBE)", "signs": "agree"}, "mean_of_all_copies_eV": {"rev-vdW-DF2": 2.28, "r²SCAN+rVV10": 2.46, "optB88-vdW": 2.21, "RPBE": 4.0}, "in_rev-vdW-DF2": {"copies_by_their_bonds": {"C to 1 Ir": 5}, "bonds_to_the_slab_Å": {"C–Ir": "2.18 to 2.22"}, "to_the_nearest_other_copy_Å": "3.24 to 3.36", "mean_bader_charge_e": -0.23, "work_function_eV": 4.15, "largest_move_of_a_slab_atom_Å": 0.22, "structure_Å": "C 1.16 4.78 2.04; C 0.05 4.38 3.01; C -0.35 2.92 2.91; C 0.52 4.63 4.46; C 6.83 4.60 1.99; C 7.19 5.69 3.02; C 6.14 6.76 3.25; C 7.50 5.05 4.39; C 7.92 0.04 2.11; C 6.80 -0.48 3.01; C 6.41 -1.94 2.84; C 7.20 -0.24 4.48; C -1.74 10.00 1.86; C -1.74 8.89 2.91; C -2.33 9.45 4.22; C -0.38 8.26 3.20; C 4.56 2.08 2.13; C 3.77 2.73 3.28; C 3.99 4.22 3.51; C 4.12 2.01 4.60"}}, {"copies": 6, "per_nm²": 5.9, "each_further_copy_eV": {"rev-vdW-DF2": 5.26, "r²SCAN+rVV10": 5.36, "optB88-vdW": 5.24, "RPBE": 8.17, "range": "2.93 eV, 49% of their mean size (0.12 eV without RPBE)", "signs": "agree"}, "mean_of_all_copies_eV": {"rev-vdW-DF2": 2.77, "r²SCAN+rVV10": 2.94, "optB88-vdW": 2.72, "RPBE": 4.7}, "in_rev-vdW-DF2": {"copies_by_their_bonds": {"C to 1 Ir": 5, "C to 1 Al and 1 Ir": 1}, "bonds_to_the_slab_Å": {"C–Al": "2.54", "C–Ir": "2.16 to 2.26"}, "to_the_nearest_other_copy_Å": "3.01 to 3.14", "mean_bader_charge_e": -0.24, "work_function_eV": 4.13, "largest_move_of_a_slab_atom_Å": 0.21, "structure_Å": "C 3.92 10.11 2.06; C 4.42 9.19 3.19; C 5.92 9.09 3.36; C 3.88 9.57 4.59; C 0.45 5.74 1.81; C 1.44 5.56 2.96; C 2.72 6.38 2.87; C 0.78 5.78 4.34; C 5.96 4.94 2.03; C 6.24 6.13 2.92; C 7.65 6.65 2.83; C 5.97 5.82 4.41; C 3.45 2.98 1.94; C 3.90 2.49 3.34; C 5.37 2.44 3.68; C 3.19 3.24 4.48; C -1.27 9.68 2.07; C -0.53 8.85 3.12; C 0.97 8.99 3.07; C -1.02 9.18 4.54; C 10.13 2.00 2.00; C 9.97 2.88 3.24; C 8.58 3.41 3.45; C 10.41 2.21 4.57"}}, {"copies": 7, "per_nm²": 6.8, "mean_of_all_copies_eV": {"rev-vdW-DF2": 3.54, "r²SCAN+rVV10": 3.75, "optB88-vdW": 3.46, "RPBE": 5.55}, "in_rev-vdW-DF2": {"copies_by_their_bonds": {"C to 1 Ir": 3, "C to 1 Al": 2, "C to 1 Al and 1 Ir": 1, "C to 1 Al and 1 Ir; H to 1 Al; H to 1 Ir": 1}, "bonds_to_the_slab_Å": {"C–Al": "2.11 to 2.55", "C–Ir": "2.17 to 2.31", "H–Al": "1.81", "H–Ir": "1.81"}, "to_the_nearest_other_copy_Å": "2.86 to 3.08", "mean_bader_charge_e": -0.39, "work_function_eV": 4.12, "largest_move_of_a_slab_atom_Å": 0.96, "structure_Å": "C 8.80 2.72 1.87; C 9.47 1.79 2.88; C 9.48 2.17 4.38; C 8.87 0.42 2.79; C 0.92 4.68 2.02; C 1.82 5.47 2.97; C 1.49 5.10 4.45; C 1.74 6.96 2.76; C 5.82 4.78 2.28; C 6.11 3.88 3.53; C 7.35 4.28 4.29; C 5.01 4.01 4.63; C -1.77 6.49 1.81; C -2.11 7.10 3.17; C -1.93 8.56 3.03; C -1.26 6.64 4.36; C 4.77 7.45 2.99; C 5.26 7.32 4.47; C 6.04 8.43 5.19; C 4.07 7.02 5.40; C 1.88 1.14 1.50; C 2.83 1.45 2.63; C 2.16 1.81 3.96; C 3.67 2.61 2.22; C 2.25 10.07 2.79; C 1.71 10.35 4.23; C 0.82 9.29 4.87; C 2.80 10.68 5.24"}}, {"copies": 8, "per_nm²": 7.8, "mean_of_all_copies_eV": {"rev-vdW-DF2": 4.78, "r²SCAN+rVV10": 4.99, "optB88-vdW": 4.76, "RPBE": 7.0}, "in_rev-vdW-DF2": {"copies_by_their_bonds": {"C to 1 Ir": 4, "C to 1 Ir; H to 1 Al": 2, "no bond to the slab": 2}, "bonds_to_the_slab_Å": {"C–Ir": "2.17 to 2.38", "H–Al": "1.94"}, "to_the_nearest_other_copy_Å": "2.72 to 2.84", "mean_bader_charge_e": -0.23, "work_function_eV": 4.03, "largest_move_of_a_slab_atom_Å": 0.18, "structure_Å": "C 4.05 3.18 2.02; C 3.44 2.65 3.35; C 2.83 3.74 4.24; C 4.35 1.91 4.34; C 10.33 1.84 2.07; C 9.99 2.73 3.33; C 8.85 3.62 2.96; C 9.72 2.27 4.81; C 3.39 6.75 2.07; C 3.05 7.64 3.33; C 1.90 8.53 2.97; C 2.78 7.18 4.81; C 7.52 8.09 2.02; C 6.91 7.56 3.35; C 6.31 8.65 4.23; C 7.82 6.82 4.34; C 0.97 4.65 1.96; C 0.67 5.67 3.07; C -0.38 6.59 2.54; C 0.32 5.34 4.57; C 6.50 4.90 2.42; C 5.89 4.68 3.86; C 5.07 5.72 4.57; C 6.76 4.07 5.01; C 7.91 -0.26 1.96; C 7.61 0.76 3.07; C 6.57 1.68 2.54; C 7.26 0.43 4.57; C -0.45 9.81 2.42; C -1.05 9.59 3.86; C -1.87 10.63 4.57; C -0.18 8.98 5.01"}}], "denser_layers": "The search stopped once further copies bound over 3.5 eV more weakly than a lone one on PET-MAD. Beyond 6 in the cell further copies bind over 3.5 eV more weakly than a lone one in rev-vdW-DF2, so those rows are forced packings. A real layer may saturate well before that, or take up more by rebuilding the face further.", "lower_structures": ["In rev-vdW-DF2, with 8 in the cell, a start in which two copies came within bonding distance ended 16.81 eV a cell lower, so that layer is at best metastable."], "whether_the_methods_agree_on_further_copies": {"margin_eV": 0.05, "on_each_member's_sign": {"agree": 6, "disagree": 0}, "on_each_pair's_order": {"agree": 9, "disagree": 3, "too_close_to_tell": 3}}, "doubts": ["Some of these results are doubtful; see the notes after them."], "notes_on_the_results": {"doubts": ["With 7 in the cell, atoms of the slab move by up to 1.0 Å, which the listed structures don't show. So those energies include a lifting of atoms or a rebuilding of the face, which wasn't searched for itself. They can lie several eV a cell above the lowest, so no further copy's energy is listed between such a row and the next."]}, "run_times": ["a search for a fragment's layers with the learned potential PET-MAD (168 atoms): 4,600 s on 16 vCPUs (AMD EPYC).", "anneals by molecular dynamics, and relaxations with a learned potential, and not DFT, 8 runs (77 to 168 atoms): 126 to 147 s each on one shared H100.", "relaxations with a learned potential, and not DFT, 8 runs (77 to 168 atoms): 2 to 5 s each on one shared H100.", "rev-vdW-DF2 relaxation of a slab in our DFT code, 33 runs (64 to 168 atoms): 18 to 1,239 s each on 16 vCPUs (AMD EPYC, Intel Xeon).", "rev-vdW-DF2 single point on a slab in our DFT code, with a search for lower electronic states, 10 runs (64 to 168 atoms): 29 to 442 s each on 16 vCPUs (AMD EPYC).", "r²SCAN+rVV10 single point on a slab in our DFT code, with a search for lower electronic states, 9 runs (64 to 168 atoms): 106 to 192 s each on 16 vCPUs (AMD EPYC, Intel Xeon).", "optB88-vdW single point on a slab in our DFT code, with a search for lower electronic states, 9 runs (64 to 168 atoms): 39 to 71 s each on 16 vCPUs (AMD EPYC).", "RPBE single point on a slab in our DFT code, with a search for lower electronic states, 9 runs (64 to 168 atoms): 38 to 59 s each on 16 vCPUs (AMD EPYC)."]}